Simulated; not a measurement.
{"conductor": "Ag (fcc)", "boundary": "Σ33 (225)[1-10] symmetric tilt boundary", "disorientation_deg": 59.0, "series": ["The resistance of grain boundaries in Ag (fcc): symmetric tilt about [1-10]", "The resistance of the Σ33 (225)[1-10] symmetric tilt boundary in cubic conductors"], "method": "Landauer transmission at zero bias between two semi-infinite perfect crystals, from plane-wave PAW DFT in our DFT code, in r²SCAN, PBEsol and LAK (the meta-GGA of Lebeda, Aschebrock and Kümmel), all on one structure. The junction's potential comes from a slab of 154 atoms, with about 15 Å or more of each crystal, k-points that span 38 Å or more, a Gaussian smearing of 0.1 eV and no search for lower electronic states. Each crystal's potential comes from a bulk run of its own. The plane waves fade out smoothly around 420 eV in r²SCAN, 330 eV in PBEsol and 570 eV in LAK. The conductance per area, G, is averaged over the electrons' energies at 300 K, with the atoms at rest, and is summed over 1,115 inequivalent k-points in r²SCAN, which the program refined. With G₁ and G₂ the perfect crystals' ballistic conductances, the specific resistance is 1/G − (1/G₁ + 1/G₂)/2, a formula that takes the arriving electrons' directions to be randomised. 1 fΩ m² is 10⁻¹⁵ Ω m². In r²SCAN, PBEsol and LAK we left out the program's second self-consistent run, at 300 K and on refined k-points.", "structure_found_by": "The clean boundary is flat, ordered and at 0 K. 5,905 trials on interatomic potentials, ranked by the learned potential PET-MAD, proposed its forms. r²SCAN relaxed the best in a periodic bicrystal, whose boundaries are about 13 Å apart, and this is the lowest that ended soundly, or the simplest that ties with it. It was then set between two perfect crystals at r²SCAN's lattice, which were held at the offset of that bicrystal's grains, and r²SCAN relaxed the 25 Å between them again, in a slab with about 7 Å or more of each.", "tests": "On 15 ordered grain boundaries in 11 conductors, 25 Å of each crystal in the slab changed the resistance by at most 0.5%. Relaxing a region about 10 Å thicker around each of those boundaries changed its resistance by at most 2%. As a second code, SIESTA with TBtrans repeated 200 of our smaller ordered boundaries in PBEsol, on the same structures and by the same formula. Of those, 95 had a guest, and 183 were drawn at random. It gave no result on 2 more. Our DFT code's whole resistance differed from SIESTA's by a median 1.3%, and by at most 20%.", "lab_check": "This method missed its lab check. As a share of what measured polycrystals show for each boundary crossed, which is itself uncertain by up to twofold, the median resistance of clean coincidence boundaries was about 90% in Al, 20% in Cu and 20% in Ni. Against less certain measurements it was about 50% in Au and 80% in Mo. Aluminium's coherent twin resisted 9 times as much as in its one measurement, in each of two programs. Earlier studies by this method missed too, as real boundaries in bulk metals resisted more than the calculated ones.", "doubts": ["Some of these results are doubtful; see the notes after them."], "results": {"r²SCAN": {"specific_resistance_fOhm_m2": 0.0921, "conductance_per_fOhm_m2": 0.8059, "perfect_crystal's_ballistic_conductance_per_fOhm_m2": 0.871, "percent_of_channels_reflected": 7.43, "program's_estimate_of_the_k_sum's_error_in_the_conductance_percent": 0.2}, "PBEsol": {"specific_resistance_fOhm_m2": 0.1, "conductance_per_fOhm_m2": 0.7984, "perfect_crystal's_ballistic_conductance_per_fOhm_m2": 0.868, "percent_of_channels_reflected": 7.99, "program's_estimate_of_the_k_sum's_error_in_the_conductance_percent": 0.2}, "LAK": {"specific_resistance_fOhm_m2": 0.0899, "conductance_per_fOhm_m2": 0.8073, "perfect_crystal's_ballistic_conductance_per_fOhm_m2": 0.871, "percent_of_channels_reflected": 7.26, "program's_estimate_of_the_k_sum's_error_in_the_conductance_percent": 0.3}}, "range_across_methods_as_percent_of_their_mean": 10.7, "resistivity_that_one_such_boundary_across_a_line_every_10_nm_would_add_uOhm_cm": {"r²SCAN": 0.921, "PBEsol": 1.0, "LAK": 0.899}, "copper_calculated_likewise": {"boundary": "Σ33 (225)[1-10] symmetric tilt boundary", "specific_resistance_fOhm_m2": {"r²SCAN": 0.0874, "PBEsol": 0.0869, "LAK": 0.0902}, "this_boundary's_over_that": {"r²SCAN": 1.1, "PBEsol": 1.2, "LAK": 1.0}}, "the_boundary": {"about": "In r²SCAN, for the clean boundary in the periodic bicrystal. A bond joins atoms within 3.5 Å. An atom is disturbed if its neighbours lie, as a root mean square, over a tenth of the shortest bond from their places in either grain. The grains are distorted even in their middles, so the bicrystal's two boundaries interact. ", "lattice_constants_A": [4.105, 4.105, 4.105], "energy_J_m2": 0.387, "excess_volume_A3_per_A2": 0.2, "repeat's_area_A2": 48.4, "the_boundary's_plane_is": "no mirror or glide plane", "disturbed_atoms_per_nm2": 33.1, "net_bonds_missing_per_nm2": 6.2, "shortest_distances_A": {"bicrystal": {"Ag–Ag": 2.67}, "bulk": {"Ag–Ag": 2.9}}}, "its_electrons": {"method": "r²SCAN", "percent_reflected_at_0.15_eV_below_the_Fermi_level_at_it_and_0.15_eV_above": [6.2, 7.4, 8.6], "least_and_most_Bader_charge_e": {"between_the_crystals": {"Ag": [-0.02, 0.01]}, "in_the_lower_crystal": {"Ag": 0.0}}}, "structure": {"repeat_in_the_plane_A": [[2.9027, 0.0, 0.0], [0.0, 16.6748, 0.0]], "lower_crystal": {"fills_the_heights_below_A": 0.38, "vectors_A": [[-2.9027, 0.0, 0.0], [0.0, -16.6748, 0.0], [1.4514, 4.8003, 0.3573]], "atoms_A": [["Ag", 0.726, 13.933, 6.275]]}, "atoms_between_A": [["Ag", 0.726, 3.804, 0.541], ["Ag", 2.177, 8.646, 0.882], ["Ag", 0.726, 13.431, 1.31], ["Ag", 2.177, 1.521, 1.633], ["Ag", 0.726, 6.338, 1.926], ["Ag", 2.177, 11.198, 2.43], ["Ag", 0.726, 15.93, 2.746], ["Ag", 2.177, 4.042, 3.018], ["Ag", 0.726, 8.899, 3.32], ["Ag", 2.177, 13.691, 3.884], ["Ag", 0.726, 1.772, 4.138], ["Ag", 2.177, 6.58, 4.357], ["Ag", 0.726, 11.482, 5.045], ["Ag", 2.177, 16.204, 5.287], ["Ag", 0.726, 4.3, 5.497], ["Ag", 2.177, 9.133, 5.72], ["Ag", 0.726, 13.989, 6.469], ["Ag", 2.177, 2.064, 6.65], ["Ag", 0.726, 6.834, 6.787], ["Ag", 2.177, 11.816, 7.705], ["Ag", 0.726, 16.528, 7.83], ["Ag", 2.177, 4.606, 7.994], ["Ag", 0.726, 9.411, 8.08], ["Ag", 2.177, 14.345, 9.056], ["Ag", 0.726, 2.411, 9.162], ["Ag", 2.177, 7.17, 9.202], ["Ag", 2.177, 0.218, 10.369], ["Ag", 2.177, 9.821, 10.411], ["Ag", 0.726, 12.246, 10.393], ["Ag", 0.726, 5.014, 10.504], ["Ag", 0.726, 7.646, 11.583], ["Ag", 0.726, 14.74, 11.659], ["Ag", 2.177, 2.833, 11.642], ["Ag", 0.726, 10.436, 12.723], ["Ag", 0.726, 0.635, 12.874], ["Ag", 2.177, 5.54, 13.032], ["Ag", 2.177, 12.847, 13.343], ["Ag", 0.726, 7.993, 14.249], ["Ag", 0.726, 3.148, 14.098], ["Ag", 0.726, 15.091, 14.544], ["Ag", 2.177, 10.335, 15.149], ["Ag", 2.177, 0.84, 15.483], ["Ag", 0.726, 5.528, 15.555], ["Ag", 0.726, 12.646, 15.987], ["Ag", 2.177, 7.816, 16.678], ["Ag", 0.726, 3.002, 16.875], ["Ag", 2.177, 14.935, 17.054], ["Ag", 0.726, 10.127, 17.612], ["Ag", 2.177, 5.266, 18.011], ["Ag", 0.726, 0.49, 18.132], ["Ag", 2.177, 12.418, 18.535], ["Ag", 0.726, 7.56, 19.107], ["Ag", 2.177, 2.731, 19.36], ["Ag", 0.726, 14.665, 19.605], ["Ag", 2.177, 9.863, 20.083], ["Ag", 0.726, 5.012, 20.481], ["Ag", 2.177, 0.225, 20.707], ["Ag", 0.726, 12.141, 21.07], ["Ag", 2.177, 7.305, 21.553], ["Ag", 0.726, 2.48, 21.856], ["Ag", 2.177, 14.388, 22.148], ["Ag", 0.726, 9.598, 22.568], ["Ag", 2.177, 4.758, 22.952], ["Ag", 0.726, 16.637, 23.242], ["Ag", 2.177, 11.868, 23.6], ["Ag", 0.726, 7.046, 24.014], ["Ag", 2.177, 2.226, 24.35], ["Ag", 0.726, 14.121, 24.681], ["Ag", 2.177, 9.326, 25.06], ["Ag", 0.726, 4.503, 25.428]], "upper_crystal": {"fills_the_heights_above_A": 25.591, "vectors_A": [[2.9027, 0.0, 0.0], [0.0, 16.6748, 0.0], [-1.4514, -4.8003, 0.3573]], "atoms_A": [["Ag", 2.177, 2.742, 19.339]]}}, "notes_on_the_results": {"doubts": ["Its disturbed atoms lie in separate layers, or spread over more than 9 Å, so it may include a fault beside the named boundary, and its values are those of the whole.", "Few or none of the search's random starts led straight to this form, so a lower one may well exist.", "A lower candidate was set aside, since its grains had distorted to their middles or its relaxation hadn't ended.", "The bicrystal in which it was searched was distorted even in its grains' middles, so thicker grains may have another form.", "An atom moved by 0.2 Å in the last relaxation, so this form differs from the bicrystal's."]}, "run_times": ["r²SCAN relaxation between two leads, in our DFT code (110 atoms): 291 s on 32 vCPUs (Intel Xeon).", "r²SCAN transmission in our DFT code (154 atoms): 258 s on one H100.", "PBEsol transmission in our DFT code (154 atoms): 231 s on one H100.", "LAK transmission in our DFT code (154 atoms): 289 s on one H100."]}